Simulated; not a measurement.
{"formula": "LaNiSn", "space_group": "Pnma", "property": "pair of antisites", "of": {"defect": "Ni and Sn on each other's sites", "charge": 0}, "method": {"name": "r²SCAN supercell, relaxed in a fixed cell", "program": "dft", "known_error": "It wasn't checked against measurement; in our tests larger cells changed it by up to 0.52 eV, and may change it by more where the two atoms aren't neighbours or leave their sites."}, "notes": ["Two nearby atoms of unlike elements, from among La, Ni and Sn, were exchanged in a supercell of 48 atoms that repeats every 10.7 Å, and all atoms were relaxed in the fixed cell.", "The values leave out spin–orbit coupling."], "structure": {"cell": {"a": 7.856, "b": 4.747, "c": 7.216}, "sites": [["La", "4c", 0.0355, 0.25, 0.1859], ["Ni", "4c", 0.3293, 0.25, 0.9262], ["Sn", "4c", 0.1782, 0.25, 0.6045]], "relaxed_in": "r²SCAN", "starting_structure": "a calculated one from the Materials Project"}, "values": {"energy_to_exchange_two_nearby_atoms_eV": 1.68}, "ground_state": {"method": "r²SCAN", "program": "dft", "energy_above_hull_meV_per_atom": 3, "magnetic_order": "none"}, "notes_on_the_results": {"notes": ["The cheapest pair that stays exchanged is Ni–Sn (2.61 Å), whose exchange takes 1.68 eV.", "The mean distance to the atoms that were nearest to each site goes from 2.69 to 2.91 Å with Sn on Ni's site (1 Ni and 3 Sn, which end at 2.53 to 3.16 Å) and from 2.69 to 2.71 Å with Ni on Sn's site (1 Sn and 3 Ni, which end at 2.53 to 3.13 Å). Those atoms are each site's nearest before the swap, and needn't be so afterwards. The distances that shorten by 0.4 Å or more, to under 3.6 Å, are 1 La–Ni from 3.22 to 2.71 Å, 1 La–Ni from 3.50 to 3.06 Å and 2 La–Sn from 3.81 to 3.39 Å.", "A learned potential (PET-OMat) gave DFT its first guesses, and found no other low minimum by pushing the atoms around this pair, leaving aside any in which it goes back. Also relaxed: Ni–Sn (2.70 Å), 0.38 eV higher; Ni–Sn (2.75 Å), 0.61 eV higher; La–Sn (3.28 Å), 1.01 eV higher; La–Sn (3.50 Å), 1.17 eV higher; La–Ni (3.81 Å), 3.35 eV higher. Part of that comparison is only on the relaxation's coarser k-points. La–Ni (2.97 Å), La–Ni (3.13 Å) and La–Ni (3.23 Å) don't count, since on relaxing one of the two atoms goes back to its own site. Further pairs were relaxed only with that potential, which puts La–Sn (3.32 Å) and La–Sn (3.22 Å) higher, though it can misrank them."]}, "run_times": {"this_property": ["The learned potential PET-OMat, relaxations of a supercell with an antisite pair, 2 runs (48 atoms): 35 s (1 defect position) and 45 s (10 defect positions) on 16 vCPUs (AMD EPYC).", "r²SCAN relaxation in a fixed cell, 11 runs (48 atoms, 16 k-points): from 43 s (5 steps) to 4.1 min (21 steps) on 16 vCPUs (AMD EPYC), summing to 18 min.", "r²SCAN single point, 20 runs: from 19 s (12 atoms, 512 k-points) to 4.8 min (48 atoms, 128 k-points) on 16 vCPUs (AMD EPYC), summing to 33 min.", "r²SCAN single point (12 atoms, 64 k-points): 15 s on 4 vCPUs (AMD EPYC).", "Together these used 14 vCPU-hours.", "Its runs, timed or not, include those on the perfect crystal."]}}